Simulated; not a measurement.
{"formula": "MgF2", "space_group": "P4_2/mnm", "property": "point defect", "of": {"defect": "Sc on Mg's site"}, "method": {"name": "HSE06 supercell at one k-point, with the atoms held where r²SCAN left them after a search in PBEsol, and corrected for its size", "program": "VASP 6.6.1, with our DFT code for the band gap and the permittivities, and pydefect 0.10.1 for the correction", "known_error": "Twenty donors' levels were 0.13 eV from measured ones on average, but the eight deeper than 0.1 eV were 0.3 off and the worst 1.2."}, "notes": ["Charges from +1 to −1 were calculated, in a supercell of 78 atoms whose images lie 9.7 Å apart. There, at one mean-value k-point, away from Γ, VASP relaxed eleven defect structures with PBEsol, and then, with r²SCAN, the best at each charge that the defect held. A relaxation stops, often at its first step in the second functional, once it is predicted to gain under 4 meV more in the first or 8 meV in the second, and that gain is counted. One that runs out of steps may have up to 50 meV left. The size correction (after Kumagai and Oba) uses a static permittivity of 4.6 to 5.4 by axis.", "Where Sc has a partly filled d or f shell, its levels are less sure, since its structures and spins come from semilocal functionals, and a hybrid too can misplace such a shell.", "Only the nearest neighbours are listed, so longer bonds may be left out.", "The remaining notes are on the crystal's structure and ground state.", "The gap of a halide in r²SCAN is typically 25 to 35% too narrow, by our tests."], "caution": "Some of these results are doubtful; see the notes after them.", "values": {"host_band_gap_eV": 9.47, "stable_charges": [1, 0], "transition_levels": [{"charges": "+1/0", "above_valence_band_eV": 7.71, "below_conduction_band_eV": 1.76}]}, "structure": {"cell": {"a": 4.622, "c": 3.046}, "sites": [["Mg", "2a", 0, 0, 0], ["F", "4f", 0.303, 0.303, 0]], "relaxed_in": "r²SCAN", "starting_structure": "a calculated one from the Materials Project"}, "ground_state": {"method": "r²SCAN", "program": "our DFT code", "energy_above_hull_meV_per_atom": 0, "magnetic_order": "none"}, "notes_on_the_results": {"notes": ["VASP then ran HSE06 on two of the defect's structures and on the perfect cell, with the atoms held. Those are the states that were stable in r²SCAN or might become so, with any other spin that lay lowest in PBEsol but that neither of the two could hold, and the hybrid hasn't tested any other charge. The valence-band top is the perfect cell's highest level, moved by r²SCAN's step from its k-point to the true top, and the gap of 9.5 eV is HSE06's by our DFT code.", "As the Fermi level rises through the gap, the defect's charge goes from +1 to 0. (+1/0) lies 7.71 eV above the valence-band top and 1.76 eV below the conduction-band bottom. No negative state was found to be stable in the gap.", "Counting from the valence-band top, the study from r²SCAN's energies, in the same gap, has (+1/0) at 7.72 eV.", "At a charge of +1, it has 6 F at 2.03 Å, where Mg had 6 F at 1.99 Å. At a charge of 0, with one unpaired electron and 96% of the atoms' spin on one Sc, it has 6 F at 2.09 to 2.19 Å, where Mg had 6 F at 1.99 Å.", "HSE06 often makes so wide a gap too narrow, by a few tenths of an eV or, in the widest, by over 2 eV, so levels may lie further from one edge or both than is given, and one just inside the true gap may be missed.", "The remaining notes are on the crystal's structure and ground state.", "The crystal's relaxation began in space group Pnnm with 6 atoms in the primitive cell, and ended within 0.03 Å of the higher symmetry of space group P4_2/mnm."]}, "run_times": {"this_property": ["Our DFT code, r²SCAN single point (6 atoms, 128 k-points): 4 s on 4 vCPUs (AMD EPYC).", "Our DFT code, HSE06 single point with band energies (6 atoms, 108 k-points, bands at 2 k-points): 10 s on 16 vCPUs (AMD EPYC).", "Our DFT code, r²SCAN single point with band energies (6 atoms, 490 k-points, bands at 4 k-points): 8 s on 4 vCPUs (AMD EPYC).", "Our DFT code, r²SCAN DFPT Γ-point phonons, permittivity and Born charges with their ground state (6 atoms, 128 k-points, further k-points of its own for the field's response): 13 s on 4 vCPUs (AMD EPYC).", "pydefect, finite-size charge corrections, 12 runs: 2 to 3 s each on 4 vCPUs (AMD EPYC), summing to 25 s.", "Its runs, timed or not, include those on the perfect crystal, and the semilocal search for the defect's structures."]}}